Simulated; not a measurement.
{"formula": "PdAg4", "space_group": "C2/m", "property": "Bader charges", "method": {"name": "r²SCAN, with Bader's analysis of the density", "program": "our DFT code", "known_error": "In our tests on over 100 crystals, our DFT code's and VASP's mean charges of an element differed by 0.01 e in the median, and by about 0.3 e at most, in perchlorates, where our DFT code's match a calculation with all the electrons."}, "notes": ["A Bader charge is not an oxidation state: in a salt it's usually smaller, and in an alloy it also counts how the atoms share the space.", "Our own script averages the atoms' charges, and gives any maximum of the density on a bond between two like atoms of a non-metal or metalloid to those atoms.", "Electrons between the atoms, as in an electride, count as an atom's unless the density has a maximum there."], "caution": "The crystal's structure or ground state is in some doubt; see the notes after the results.", "values": {"mean_charges_e": {"Pd": -0.23, "Ag": 0.06}, "mean_basin_volumes_Å3": {"Pd": 17.5, "Ag": 16.7}}, "structure": {"cell": {"a": 7.704, "b": 4.701, "c": 5.144, "beta": 115.22}, "sites": [["Pd", "2a", 0, 0, 0], ["Ag", "4i", 0.1996, 0, 0.6002], ["Ag", "4i", 0.3988, 0, 0.1968]], "relaxed_in": "r²SCAN", "starting_structure": "a calculated one from the Alexandria database"}, "ground_state": {"method": "r²SCAN", "program": "our DFT code", "energy_above_hull_meV_per_atom": 36, "magnetic_order": "none"}, "notes_on_the_results": {"notes": ["The remaining notes are on the crystal's structure and ground state.", "Another structure of this formula, one built by analogy in space group P4_2/m, lies 32 meV per atom below the crystal."]}, "run_times": {"this_property": ["Our DFT code, r²SCAN single point with Bader charges (5 atoms, 1,089 k-points): 32 s on 4 vCPUs (AMD EPYC)."]}}